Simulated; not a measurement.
{"formula": "LiPb2SbS4", "space_group": "Imma", "property": "plasma frequency and Fermi velocity", "method": {"name": "r²SCAN", "program": "The DFT code and BoltzTraP2 26.3.1", "known_error": "In our tests on 28 metals, its plasma frequencies missed the measured ones by 13% in the median and were mostly too high, most of all in the magnets Fe and FeSn, at 1.7 and 2.6 times the measured."}, "notes": ["The remaining notes are on the crystal's structure and ground state.", "The ground state's two gaps alone don't show whether spin–orbit coupling has inverted the bands."], "caution": "Some of these results are doubtful; see the notes after them.", "values": {"plasma_frequency_eV": null, "rms_fermi_velocity_1e5_m_per_s": null, "resistivity_times_mean_free_path_1e-16_ohm_m2": null}, "structure": {"cell": {"a": 8.072, "b": 8.182, "c": 11.323}, "sites": [["Li", "4a", 0, 0, 0], ["Pb", "4b", 0, 0, 0.5], ["Pb", "4c", 0.25, 0.25, 0.25], ["Sb", "4d", 0.25, 0.25, 0.75], ["S", "8h", 0, 0.0153, 0.7617], ["S", "8i", 0.2359, 0.25, 0.9915]], "relaxed_in": "r²SCAN", "starting_structure": "a calculated one from the Alexandria database"}, "ground_state": {"method": "r²SCAN", "program": "dft", "energy_above_hull_meV_per_atom": 59, "magnetic_order": "none"}, "notes_on_the_results": {"notes": ["BoltzTraP2 interpolated the bands from 13824 irreducible k-points. The sums over the Fermi surface are at 300 K, without spin–orbit coupling. The plasma frequency is Drude's, unscreened. All electrons are taken to have one mean free path λ, which isn't calculated. Correlations that make electrons heavier are left out. The figures below failed a check, so they are only a guide, and aren't given as values.", "The plasma frequency is 0.27 eV along b, 0.26 along a and 0.20 along c, with a root mean square of 0.24. The root-mean-square velocity is 4.64 × 10⁵ m/s. On their own k-mesh, these sums have 0.002 states per eV and atom at the Fermi level.", "The resistivity times λ is 3400 × 10⁻¹⁶ Ω m² along b, 3500 along a and 6800 along c, with a harmonic mean of 4100. A product of over 999 isn't given as a value, since it is only rough, and the k-mesh's noise can make it far too low.", "With under 0.02 states per eV and atom at the Fermi level the sums are unsure, since the k-meshes may miss or misjudge such small pockets of carriers.", "These figures aren't settled: between the two densest k-meshes that were used, the lowest, the middle and the highest plasma frequency differ by 0.01, 0.02 and 0.02 eV, and their root mean square by 8%.", "A plasma frequency under 0.2 eV may be mostly the k-mesh's noise.", "The remaining notes are on the crystal's structure and ground state.", "The ground state's bands, in r²SCAN, touch or overlap only slightly, and that functional can close a real gap."]}, "run_times": {"this_property": ["r²SCAN single point with band energies, 25 runs (16 atoms, 5×5×5 k-mesh): from 10 s (bands at 38 k-points) to 2.9 min (bands at 1,536 k-points) on 16 vCPUs, summing to 28 min.", "BoltzTraP2, band interpolation and Boltzmann transport, 5 runs (16 atoms, 4 bands): from 3 s (38 irreducible k-points) to 14 s (1,728 irreducible k-points) on 4 vCPUs (Intel Xeon), summing to 27 s.", "BoltzTraP2, band interpolation and Boltzmann transport, 2 runs (16 atoms, 4 bands): 79 s (4,913 irreducible k-points) and 12 min (13,824 irreducible k-points) on 32 vCPUs.", "Together these used 15 vCPU-hours."]}}